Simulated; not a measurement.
{"title": "Selective deposition: binding and first reactions of Et₂S₂ [diethyl disulfide] on bare TiN(100)", "notation": "A star marks what is bound to the surface.", "series": [{"series": "Selective deposition: Et₂S₂ [diethyl disulfide] on each surface", "what_changes": "the surface"}, {"series": "Selective deposition: each inhibitor on bare TiN(100)", "what_changes": "the inhibitor"}], "method": {"slab": "The slab was cut from the bulk crystal, with 4 atomic layers. The lowest 2 are held at the bulk's places. For this record DFT relaxed all but the 52 held atoms of the slab's 104 (Ti₅₂N₅₂), in a periodic cell of 10.77 by 10.77 Å at 90° (1.16 nm²) that is 27.5 Å high.", "dft": "Plane-wave PAW DFT, with a cutoff of 510 eV (around which the plane waves fade out), a 3×3 mesh of k-points centred on Γ, Gaussian smearing of 0.2 eV and a dipole correction. Each gas is one molecule in a box, at the same cutoff. Structures were converged on r²SCAN+rVV10's own forces, to 0.03 eV/Å unless a doubt says otherwise, by our optimiser, in which a learned potential only chooses the next point. Each energy is then a single point with a search for lower electronic states, magnetic ones included. The values in optB88-vdW, rev-vdW-DF2 and RPBE are such single points on r²SCAN+rVV10's structures, and not those methods' own minima or saddles. RPBE has no dispersion term, so can put a state that dispersion binds, as it does a large adsorbed molecule, far too high.", "search_for_poses": "Poses of the whole molecule were proposed by the learned potential PET-MAD-S 1.6.0 and another learned potential, from 240 starts and by brief heating. DFT relaxed 9 of the lowest. The bound state is the lowest that stayed whole, of those and of the reactions' own starts, and a lower one may exist.", "search_for_reactions": "The sorts of reaction were chosen by rule, from the molecule's groups and the face's sites. Each was searched with the potential PET-MAD (PET-MAD-S 1.6, learned from r²SCAN without spin), with D3(BJ) added, from many docked starts at a few sites of each kind and from the lowest poses, by climbing from half-made bonds and by driving them. DFT followed the likeliest paths of the likeliest sorts, going by their tops and by how firmly their products are held. A product is its own path's, and a lower one may lie at another site. No barrier was searched for between the gas, the bound state and a path's own start. A lower path, or another reaction altogether, may exist.", "states": "All of these are r²SCAN+rVV10's, unless a key names another method. An atom's number is its place in the cell, and a bonded neighbour is any atom within about 1.3 times the sum of the covalent radii, which at a saddle can be a mere contact. Energies count from the surface before the step, with any arriving gas far away. An imaginary wavenumber is from DFT's curvature along a direction that the optimiser's model gave, so its size is a lower limit. Where a molecule has no bound empty level, its LUMO is a state of its box. A d band's centre is taken from 10 eV below the Fermi level to 5 eV above. The dipole is the whole cell's, and is positive where its positive end is on top. Positions are those of the molecule and the atoms that hold it, with the vacuum along +z."}, "known_errors": ["This method's transition states missed our check against measurements: r²SCAN+rVV10 put 18 of 19, mostly of small molecules on silicon and metals, lower against the gas than experiments do, and was off by 0.38 eV on average (76% of their mean size, or 3.7 decades in a rate at 250 °C), and rev-vdW-DF2 by 0.30 eV (59%). A second check judged r²SCAN+rVV10's mean errors by pass marks that we fixed beforehand. Its measurements are mostly of small molecules, and its desorptions mostly of weakly bound ones, near 200 K. The 55 free-energy barriers to desorption from metals were 22% off, mostly too high, which passes, but is no better than guessing one value for all (rev-vdW-DF2 was 30% off, mostly too low, and misses). Without Au and Ag r²SCAN+rVV10's error is 32%, which would miss. The 31 on bare oxides and graphite were 18% off, which passes (rev-vdW-DF2 was 29% off, and misses). The 20 prefactors of desorption were 1.5 decades off, mostly too high, which only just passes, but is no better than guessing one value for all. The 16 free-energy barriers to a first reaction on metals were 26% off, mostly too low, which misses (rev-vdW-DF2 was 26% off, mostly too low, and misses). The 14 free-energy barriers to a layer's decomposition on metals were 51% off, mostly too high, which misses, and is no better than guessing one value for all (rev-vdW-DF2 was 50% off, and misses). The worst was four times too high, in a perfect layer that left its fragments no free site, and 3 more layers gave no value. The 10 chances that a precursor reacts at a collision were 4.2 decades off, too high in 8, which misses, and is no better than guessing one value for all (rev-vdW-DF2 was 4.0 decades off, too high in 8, and misses). About half of those references are our estimates from the dose that saturates a face, whereas the calculation is for its best site. The 12 chances that H₂ or CH₄ reacts at a collision with a metal were 1.6 decades off, too high in 12, which passes (rev-vdW-DF2 was 1.0 decades off, too high in 10, and passes). The 43 full layers' densities were 27% off, which misses. On metals the outcome was right for 42 of 43 molecules that react on heating, and 18 of 27 that leave whole, which misses. Another 5 of its slowest cases hadn't ended. No rate was checked for a precursor of Mo, Ru or Hf, on a native oxide, or for any precursor on a layer.", "In r²SCAN+rVV10, 39 bound states moved by 0.02 eV on average (1% of the binding), and by 0.2 eV at most. The tops of 34 fastest reactions moved by 0.11 eV (11% of the barrier): four were lower by 0.1 to 0.5 eV, and three were higher, the worst by 0.8 and 1.2 eV. Once a slower reaction's top fell by 0.5 eV, which made it the fastest. Both searches share their potentials and their rules for sites, so they can miss the same path.", "Outside the rates, energies are electronic ones, extrapolated to no smearing, with no zero-point, thermal or entropy terms and no spin–orbit coupling. They hold for this slab and coverage, and the slab's size wasn't varied for this case.", "The face is one ideal slab, without steps, defects or impurities other than any that its description names, and it carries one such molecule in each cell.", "These are calculated steps on ideal slabs, and no forecast of whether or where a film grows, even where the methods agree. A rule that we built on such steps called 22 of 50 published cases of selective deposition rightly (44%), where always saying “no selectivity” gets 25."], "binding": {"value": {"quantity": "adsorption energy, which is negative where it binds. With its sign turned it's the barrier to desorption, if none lies in the way of adsorption", "eV": {"r²SCAN+rVV10": -1.08, "optB88-vdW": -1.09, "rev-vdW-DF2": -0.93, "RPBE": 0.28}, "agreement": "The slab's 3 methods with dispersion agree on the sign, and span 0.16 eV, or 15% of r²SCAN+rVV10's value. RPBE, without dispersion, has the opposite sign to r²SCAN+rVV10."}, "relaxed_poses_above_the_lowest_in_r²SCAN+rVV10_eV": "0.00 (it reacted), 0.00 (it reacted), 0.03 (it reacted), 0.04 (it reacted), 0.04 (it reacted), 0.06 (it reacted), 0.09 (it reacted), 1.83, 1.83. These are the relaxations' own energies, before any search for a lower magnetic state.", "held_by": "1 bond between its S and the face's Ti", "shortest_distances_Å": {"its S to the face's Ti": 2.62}, "states": {"the surface alone": {"bonded_neighbours_Å": {"Ti82": "N69 2.00, N104 2.12, N95 2.12, N103 2.12, N94 2.12", "Ti83": "N70 2.00, N92 2.12, N96 2.12, N104 2.12, N95 2.12"}, "bader_charges_e": {"Ti82": 1.84, "Ti83": 1.84}, "work_function_eV": 2.79, "d_band_centres_from_the_fermi_level_eV": {"Ti82": 0.6, "Ti83": 0.6}, "dipole_e_Å": -0.14}, "the free molecule": {"bonded_neighbours_Å": {"S107": "C106 1.83, S108 2.03", "S108": "C109 1.83, S107 2.03", "H114": "C106 1.09"}, "bader_charges_e": {"S107": -0.04, "S108": -0.04, "H114": 0.01}, "homo_lumo_gap_eV": {"r²SCAN+rVV10": 4.8}}, "the bound molecule": {"bonded_neighbours_Å": {"Ti82": "N69 1.99, N103 2.11, N94 2.11, N104 2.12, N95 2.13", "Ti83": "N70 2.07, N104 2.12, N95 2.13, N96 2.13, N92 2.14, S108 2.62", "S107": "C106 1.83, S108 2.07", "S108": "C109 1.83, S107 2.07, Ti83 2.62", "H114": "C106 1.09"}, "bader_charges_e": {"Ti82": 1.82, "Ti83": 1.84, "S107": -0.06, "S108": -0.1, "H114": 0.01, "sum over the atoms from the gas": -0.09}, "work_function_eV": 2.44, "dipole_e_Å": 0.08}}, "vibrations": {"method": "r²SCAN+rVV10, harmonic, with imaginary wavenumbers written as negative", "moving_atoms": "C4H10S2", "zero_point_energy_less_the_reactants_eV": 0.0, "wavenumbers_per_cm": [3106, 3095, 3089, 3073, 3060, 3050, 3021, 2995, 2982, 2974, 1500, 1494, 1480, 1470, 1449, 1424, 1395, 1379, 1274, 1266, 1247, 1237, 1068, 1062, 1037, 1028, 982, 978, 777, 744, 658, 632, 439, 376, 325, 301, 256, 221, 185, 148, 124, 105, 97, 83, 61, 43, 27, 18]}, "positions_Å": "N69 9.94 4.14 10.24; N70 11.60 6.63 10.23; Ti82 9.93 4.14 12.23; Ti83 11.60 6.63 12.31; N92 11.18 8.72 12.39; N94 10.35 2.07 12.39; N95 12.02 4.54 12.37; N96 13.69 7.04 12.37; N103 7.87 3.73 12.39; N104 9.52 6.21 12.39; C105 12.09 2.79 15.47; C106 11.35 4.11 15.58; S107 12.49 5.46 16.02; S108 11.85 7.06 14.88; C109 10.23 7.53 15.58; C110 10.27 7.89 17.05; H111 12.53 2.49 16.42; H112 12.92 2.87 14.75; H113 11.41 2.00 15.14; H114 10.92 4.39 14.61; H115 10.55 4.06 16.32; H116 9.95 8.39 14.97; H117 9.52 6.72 15.36; H118 10.95 8.72 17.23; H119 10.61 7.04 17.65; H120 9.27 8.17 17.39"}, "reactions": [{"sort": "scission of its S–S bond", "equation": "Et₂S₂ → C₂H₅S* + C₂H₅S*", "reacting_bonds": {"where_the_path's_search_began": "with the molecule's S brought to a Ti atom bonded to five N, and its S to a Ti atom bonded to five N", "bonds_to_break": ["S107–S108"], "pairs_that_the_search_drew_together": ["S107–Ti79", "S108–Ti91"]}, "outcome": "No barrier was found along this path. DFT followed it downhill to the reacted state. It starts 0.47 eV below the reactants apart, with the gas's nearest atom 3.9 Å from one of the surface's. The product has a lower form, which a learned potential found and DFT relaxed, and the way to it wasn't calculated. The reaction energy is that form's.", "values": [{"quantity": "reaction energy with all the products on the surface, from the reactants apart", "eV": {"r²SCAN+rVV10": -3.01, "optB88-vdW": -2.82, "rev-vdW-DF2": -2.58, "RPBE": -1.29}, "agreement": "The slab's 3 methods with dispersion agree on the sign, and span 0.43 eV, or 14% of r²SCAN+rVV10's value. RPBE, without dispersion, has the same sign as r²SCAN+rVV10."}], "states": [{"state": "the path's start", "is": "no minimum, but the point from which DFT's free relaxation began, as the potential's search placed it", "energy_eV": -0.47, "lengths_Å": {"S107–S108": 2.04, "S107–Ti79": 3.93, "S108–Ti91": 3.91}}, {"state": "the path's end", "is": "a minimum", "energy_eV": -2.9, "lengths_Å": {"S107–S108": 4.35, "S107–Ti79": 2.52, "S108–Ti91": 2.41}, "bonded_neighbours_Å": {"Ti79": "N101 2.11, N104 2.12, N66 2.13, N102 2.14, N92 2.16, S107 2.52", "Ti91": "N104 2.12, N101 2.12, N103 2.13, N100 2.15, N78 2.21, S108 2.41", "S107": "C106 1.83, Ti79 2.52, Ti80 2.90", "S108": "C109 1.82, Ti91 2.41"}, "bader_charges_e": {"Ti79": 1.9, "Ti91": 1.92, "S107": -0.57, "S108": -0.55, "sum over the atoms from the gas": -1.18}, "work_function_eV": 3.58, "dipole_e_Å": -0.67, "other_bonds_since_the_reactants": "Ti80–S107 formed"}, {"state": "the settled product", "bonded_neighbours_Å": {"Ti79": "N66 2.11, N101 2.13, N104 2.13, N102 2.14, N92 2.15, S107 2.62", "Ti91": "N78 2.11, N104 2.12, N101 2.13, N103 2.14, N100 2.16, S108 2.63", "S107": "C106 1.82, Ti79 2.62, Ti80 2.66", "S108": "C109 1.82, Ti91 2.63, Ti90 2.65"}, "bader_charges_e": {"Ti79": 1.88, "Ti91": 1.88, "S107": -0.55, "S108": -0.55}, "work_function_eV": 3.44, "dipole_e_Å": -0.57}], "positions_Å": {"the settled product": "N66 9.11 8.28 10.27; N78 7.46 5.80 10.28; Ti79 9.12 8.30 12.39; Ti80 10.74 10.73 12.37; Ti90 5.82 3.35 12.37; Ti91 7.45 5.79 12.38; N92 11.24 8.66 12.26; N100 5.33 5.42 12.26; N101 7.04 7.87 12.41; N102 8.65 10.39 12.26; N103 7.92 3.70 12.26; N104 9.53 6.21 12.41; C105 10.58 7.28 15.94; C106 11.08 8.63 15.45; S107 9.80 9.57 14.57; S108 6.76 4.50 14.57; C109 5.44 5.41 15.44; C110 4.31 4.51 15.90; H111 10.23 6.66 15.11; H112 9.74 7.41 16.62; H113 11.38 6.74 16.46; H114 11.43 9.25 16.28; H115 11.93 8.50 14.76; H116 5.90 5.92 16.28; H117 5.06 6.18 14.76; H118 4.67 3.73 16.57; H119 3.84 4.00 15.04; H120 3.54 5.08 16.42"}}], "other_sorts_that_were_searched": [{"sort": "scission of one of its C–H bonds on the face's metal atoms", "equation": "Et₂S₂ → C₄H₉S₂* + H*, by C–H scission, on the face's metal atoms", "outcome": "The potential ranked it behind those above, so DFT didn't follow it."}, {"sort": "scission of one of its C–H bonds at the face's N", "equation": "Et₂S₂ → C₄H₉S₂* + H*, by C–H scission, with the H going to the face's N", "outcome": "The potential ranked it behind those above, so DFT didn't follow it."}], "rates": {"about": "Rates are by transition-state theory, from each named method's energies on r²SCAN+rVV10's structures, with a value for each temperature. The spread is the range of the methods' logarithms. rev-vdW-DF2 and optB88-vdW are close kin, so their agreement shows little. Gases are ideal, with their translation, rigid rotation, symmetry number and spin. Calculated vibrations are r²SCAN+rVV10's harmonic ones, of the whole molecule and of the surface's light atoms that it engages. A small imaginary one counts as real, and any under 50 cm⁻¹ is raised to that. Every site is taken to cover 0.2 nm², to match the calculated one, to ignore its neighbours and to trap each molecule that strikes it while it's empty. Desorption follows from that by detailed balance. “At once” marks a constant over kT/h, about 10¹³ s⁻¹, where this theory fails and no spread is given. A reaction's rate is how fast an unreacted site is converted for good, if that were its only reaction. A product can fall back until its by-product leaves, or until a further step uses it up, which is assumed to take a second. Only the time that a site spends unreacted is counted, so a rate can exceed that step's. A reaction with no barrier, whose product lies below the bound molecule, is taken straight from the gas, with no wait as that molecule, so its rate is an upper limit. The rate includes the wait for a molecule, so it can't exceed the collisions, and methods that all reach that limit may still differ on the barrier. Tunnelling, other conformers and a weakly bound molecule's free gliding are left out, so the spread isn't the whole error. These are single steps on an ideal face, and not rates of growth.", "celsius": [150, 250, 350, 450], "gas_pressure_Pa": 10, "log10_collisions_with_a_site_per_second": [4.4, 4.3, 4.3, 4.2], "the_whole_molecule": {"vibrations": "calculated", "entropy_of_adsorption_J_per_mol_K_at_250_C_and_1_bar": -175, "desorption": {"log10_prefactor_per_second_at_250_C": 17.3, "arrhenius_activation_energy_eV_at_250_C": {"r²SCAN+rVV10": 0.99, "rev-vdW-DF2": 0.84, "optB88-vdW": 1.0}, "log10_rate_constant_per_second": {"r²SCAN+rVV10": [5.4, 7.7, 9.2, 10.3], "rev-vdW-DF2": [7.2, 9.2, 10.4, 11.3], "optB88-vdW": [5.3, 7.6, 9.2, 10.2], "spread": [1.9, 1.6, 1.2, 1.1]}}, "log10_share_of_sites_taken_if_it_did_not_react": {"r²SCAN+rVV10": [-1.1, -3.4, -4.9, -6.0], "rev-vdW-DF2": [-2.8, -4.8, -6.2, -7.1], "optB88-vdW": [-1.0, -3.3, -4.9, -6.0], "spread": [1.8, 1.5, 1.3, 1.1]}}, "reactions": [{"equation": "Et₂S₂ → C₂H₅S* + C₂H₅S*", "note": "No barrier was found on the path to its product, so its rate is an upper limit.", "vibrations": "calculated", "log10_chance_that_a_colliding_molecule_reacts_before_it_leaves": {"r²SCAN+rVV10": [0.0, 0.0, 0.0, 0.0], "rev-vdW-DF2": [0.0, 0.0, 0.0, -0.1], "optB88-vdW": [0.0, 0.0, 0.0, 0.0], "spread": [0.0, 0.0, 0.0, 0.1]}, "log10_rate_per_site_per_second": {"r²SCAN+rVV10": [4.4, 4.3, 4.3, 4.2], "rev-vdW-DF2": [4.4, 4.3, 4.3, 4.1], "optB88-vdW": [4.4, 4.3, 4.3, 4.2], "spread": [0.0, 0.0, 0.0, 0.1]}}]}, "run_times": ["placing of the adsorbate's starts, by geometry alone: 5 s on 4 vCPUs (AMD EPYC).", "relaxations with a learned potential, and not DFT, 2 runs (120 atoms): 3 to 30 s each on one shared H100.", "anneals by molecular dynamics, and relaxations with a learned potential, and not DFT, 2 runs (120 atoms): 45 to 58 s each on one shared H100.", "search for poses with the learned potential PET-MAD-S 1.6.0 and D3 (120 atoms): 1,119 s on 16 vCPUs (AMD EPYC).", "r²SCAN+rVV10 relaxation, with the learned potential PET-MAD choosing the steps, 11 runs (104 to 120 atoms): 129 to 2,492 s each on 16 vCPUs (AMD EPYC, Intel Xeon).", "r²SCAN+rVV10 single point, with a search for lower electronic states, 5 runs (104 to 120 atoms): 678 to 2,342 s each on 16 vCPUs (AMD EPYC, Intel Xeon).", "r²SCAN+rVV10 relaxation of a molecule in the DFT code, with the learned potential PET-MAD choosing the steps (16 atoms): 32 s on 8 vCPUs (AMD EPYC).", "r²SCAN+rVV10 single point of a molecule in the DFT code, with a search for lower electronic states (16 atoms): 32 s on 8 vCPUs (AMD EPYC).", "search for the step's paths with the learned potential PET-MAD and D3(BJ), 3 runs (120 atoms): 1,559 to 3,259 s each on 16 vCPUs (AMD EPYC, Intel Xeon).", "r²SCAN+rVV10 search for saddles and their ends in the DFT code, with the learned potential PET-MAD choosing the steps (120 atoms): 1,086 s on 32 vCPUs (Intel Xeon).", "rev-vdW-DF2 single point, with a search for lower electronic states, 4 runs (104 to 120 atoms): 325 to 1,613 s each on 16 vCPUs (AMD EPYC, Intel Xeon).", "optB88-vdW single point, with a search for lower electronic states, 4 runs (104 to 120 atoms): 394 to 1,162 s each on 16 vCPUs (AMD EPYC, Intel Xeon).", "RPBE single point, with a search for lower electronic states, 4 runs (104 to 120 atoms): 293 to 528 s each on 16 vCPUs (AMD EPYC).", "rev-vdW-DF2 single point of a molecule in the DFT code, with a search for lower electronic states (16 atoms): 74 s on 8 vCPUs (Intel Xeon).", "optB88-vdW single point of a molecule in the DFT code, with a search for lower electronic states (16 atoms): 60 s on 8 vCPUs (Intel Xeon).", "RPBE single point of a molecule in the DFT code, with a search for lower electronic states (16 atoms): 42 s on 8 vCPUs (Intel Xeon).", "r²SCAN+rVV10 force constants by finite differences in the DFT code, 4 runs (120 atoms): 2,589 to 8,969 s each on 16 vCPUs (AMD EPYC, Intel Xeon).", "r²SCAN+rVV10 force constants by finite differences in the DFT code (16 atoms): 843 s on 8 vCPUs (Intel Xeon)."]}